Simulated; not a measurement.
{"formula": "ScMgIn", "space_group": "P-62m", "property": "optical response and colour of a metal", "method": {"name": "r²SCAN", "program": "dft", "known_error": "In our tests on 21 metals, its reflectance near 633 nm missed the measured one by 4 percentage points in the median, but by 19 to 28 in copper, TiN and AuAl₂, and in an earlier test by 38 in VN."}, "notes": ["The spectrum is that of independent particles, without local fields or spin–orbit coupling. The free electrons' damping isn't calculated, but taken as 0.1 eV. The transitions between bands are smeared by 0.1 eV, and their lifetimes, which would smooth peaks and dips, are left out.", "A reflectance is a flat surface's at normal incidence, and the colour is that of its mirror reflection in daylight. They and ε are means over polarisations. The film is free-standing and has that mean ε, and the sunlight is AM1.5G. The sphere is far smaller than the wavelength, and a value for a range is a mean over photon energy.", "The lowest plasmon is taken as the first energy at which ε₁ rises through zero with an ε₂ under 2, or under 5 if that zero is sharp. The strongest peak of energy loss can lie far higher. Over 8 eV ε₁ often grazes zero, so the plasmon can be many eV wide, and another zero could have counted. Its energy hasn't been tested against measurement."], "structure": {"cell": {"a": 7.27, "c": 4.488}, "sites": [["Sc", "3f", 0.4375, 0, 0], ["Mg", "3g", 0.7568, 0, 0.5], ["In", "1a", 0, 0, 0], ["In", "2d", "1/3", "2/3", 0.5]], "relaxed_in": "r²SCAN", "starting_structure": "a calculated one from the Alexandria database"}, "values": {"unscreened_plasma_energy_of_free_electrons_eV": 1.76, "least_unscreened_plasma_energy_over_polarisations_eV": 1.5, "polarisation_of_plasmon_and_onset": "along c", "lowest_plasmon_eV": 12.41, "interband_onset_eV": null, "reflectance_percent": {"450 nm": 55, "550 nm": 58, "633 nm": 62, "650 nm": 62}, "permittivity_at_633_nm": {"ε1": -7.1, "ε2": 24}, "interband_ε2": {"0.5 eV": 26, "0.75 eV": 46, "1 eV": 46, "1.25 eV": 39, "1.5 eV": 37, "2 eV": 22, "3 eV": 9.5, "5 eV": 8.6}, "plasmonic_quality_−ε1/ε2_at_633_nm": 0.29, "colour_CIELAB": {"L*": 81, "a*": 2, "b*": 4, "C*": 4}, "sunlight_absorbed_by_an_opaque_piece_percent": 41, "daylight_through_a_10_nm_film_percent": 24, "width_of_hyperbolic_range_eV": 0.0, "absorption_of_a_small_sphere_in_water_um2_per_um3": {"400 to 700 nm": 19, "700 to 1350 nm": 3.8}, "mean_interband_ε2_from_800_to_2500_nm": 40}, "ground_state": {"method": "r²SCAN", "program": "dft", "energy_above_hull_meV_per_atom": 18, "magnetic_order": "none"}, "notes_on_the_results": {"notes": ["The free electrons' plasma energy is 1.76 eV (1.5 across c and 2.2 along c). The plasmon is given for light polarised along c, where the crystal conducts best. That polarisation's ε₁ first rises through zero at 0.25 eV, but with an ε₂ of 72 that is too damped to count as a plasmon. The lowest zero that is sharp, or has little loss, is the plasmon at 12.41 eV.", "Up to 8 eV, the mean ε₂ of the transitions between bands has local peaks of 49 at 0.9 eV and 14 at 4.1 eV. For light polarised along c, the ε₂ of the transitions between bands is already over 1 at 0.3 eV, the lowest energy that is looked at, so no onset is given. A clear window, in which it stays under 1 just above the plasmon, is looked for only where the plasmon lies under 5 eV.", "At 633 nm, by axis, ε is −9.2 + 27i across c and −2.8 + 18i along c. Depending on the polarisation, it reflects 65% across c and 55% along c, a contrast of 10 points.", "Between 0.5 and 5 eV, a small sphere of it in water absorbs with its most prominent peak at 3.04 eV, where its cross-section for each volume is 37 μm² per μm³ and ε is −2.1 + 7.1i for the polarisation that absorbs most. By 5 eV that cross-section has risen further, to 57. The sphere's plasmon needs ε₁ near −3.5 and a small ε₂.", "From 3.43 eV to 3.99 eV, ε₁ is negative for one polarisation and positive for another, and that is the widest of several such stretches. But to count as hyperbolic it has to be larger in size than ε₂ in both, and no such range is 0.05 eV wide. Within that stretch it comes nearest at 3.52 eV, where ε is 1.0 + 11i across c and −1.4 + 14i along c.", "The remaining notes are on the crystal's structure and ground state.", "Another structure of this formula, one from Alexandria in space group P6_3/mmc, lies 14 meV per atom below the crystal."]}, "run_times": {"this_property": ["r²SCAN single point with independent-particle optics (9 atoms, 360 k-points, 126 bands, k·p interpolation between the k-points): 2.3 min on 4 vCPUs (Intel Xeon)."]}}